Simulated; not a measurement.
{"material": "amorphous Ga₉Ge₇Te₈₄", "nominal_atomic_percent": {"Ga": 9.0, "Ge": 7.0, "Te": 84.0}, "how_its_cells_were_made": "A learned potential (a NEP) cooled 6 melts of about 100 atoms (starting temperature 1200 K) at 0.7 K/ps, under 0.3 GPa, and another, PET-MAD, annealed them. VASP, in r²SCAN+rVV10 without spin, then relaxed each glass's atoms and volume at 0 K. The melts were cooled under a load, which was chosen to bring six trial glasses near their measured densities. So fast a quench leaves more disorder than a real glass has, and the composition may really crystallise or unmix.", "cell": "Number 3 of 6. One cell's values scatter about the glass's.", "atoms_in_the_cell": {"Ga": 10, "Ge": 7, "Te": 86}, "structure": {"method": "A learned potential's quench, last relaxed in r²SCAN+rVV10 by our DFT code.", "cubic_cell_side_angstrom": 15.418, "positions_angstrom": {"Ga": [[10.44, 5.42, 10.51], [5.69, 2.08, 5.53], [6.17, 10.26, 9.03], [7.43, 6.54, 4.42], [12.03, 1.09, 0.31], [5.19, 8.93, 12.13], [13.92, 12.82, 2.41], [9.51, 12.08, 10.36], [13.16, 0.98, 4.14], [1.0, 7.34, 11.77]], "Ge": [[12.27, 12.43, 8.33], [13.82, 4.29, 1.6], [12.33, 14.4, 12.04], [1.42, 6.47, 2.12], [1.25, 2.68, 3.82], [9.22, 4.75, 1.18], [1.46, 10.16, 3.85]], "Te": [[10.77, 9.77, 3.2], [12.13, 12.95, 5.77], [2.36, 5.08, 0.11], [2.57, 2.03, 12.88], [6.13, 7.64, 2.38], [14.22, 10.18, 10.89], [0.69, 3.05, 1.01], [2.74, 5.26, 8.57], [3.82, 7.99, 14.13], [7.27, 0.17, 1.99], [8.35, 2.44, 15.32], [8.34, 11.55, 3.57], [2.25, 12.3, 0.62], [3.14, 1.48, 5.93], [10.94, 14.32, 9.76], [9.69, 11.59, 12.91], [7.57, 7.77, 11.99], [7.19, 12.78, 9.41], [5.64, 6.24, 6.43], [5.1, 14.64, 15.11], [11.78, 10.44, 0.65], [6.48, 11.07, 13.18], [14.25, 9.89, 6.57], [14.78, 15.12, 11.43], [12.46, 11.97, 12.99], [7.23, 11.35, 1.09], [7.18, 6.43, 0.11], [4.69, 13.12, 12.72], [15.29, 14.79, 3.58], [2.26, 5.18, 4.25], [2.56, 8.77, 1.97], [9.41, 8.23, 15.11], [8.11, 4.66, 11.43], [14.74, 12.47, 9.38], [14.35, 15.37, 0.06], [10.54, 7.13, 2.0], [6.6, 14.91, 11.41], [14.27, 6.85, 1.75], [14.75, 5.8, 13.25], [5.7, 3.12, 15.02], [11.45, 13.18, 1.72], [0.45, 3.91, 7.63], [15.29, 6.08, 6.03], [4.65, 8.83, 5.29], [10.67, 10.39, 8.74], [3.43, 1.24, 2.84], [8.01, 8.41, 9.34], [11.99, 3.68, 15.29], [9.61, 14.07, 6.05], [10.26, 1.41, 6.65], [3.03, 14.35, 9.24], [8.23, 13.72, 0.01], [0.05, 13.49, 6.23], [6.19, 10.8, 6.48], [10.71, 0.46, 13.47], [14.78, 1.75, 13.34], [8.82, 1.99, 10.61], [12.07, 3.25, 10.7], [14.59, 4.42, 10.78], [11.01, 0.53, 2.69], [1.6, 9.4, 13.24], [2.36, 15.14, 14.64], [0.17, 8.2, 9.41], [3.01, 1.7, 8.79], [9.14, 8.21, 5.72], [13.1, 7.28, 7.59], [2.78, 5.44, 11.3], [13.39, 3.58, 4.02], [3.91, 9.73, 10.06], [2.8, 12.35, 3.4], [5.35, 2.25, 12.4], [8.54, 4.24, 3.74], [5.69, 2.96, 3.09], [6.14, 13.67, 3.82], [6.64, 15.11, 6.21], [15.06, 11.21, 0.66], [11.18, 6.36, 5.52], [12.94, 1.04, 6.78], [1.91, 9.28, 6.25], [6.58, 1.72, 9.01], [2.73, 13.05, 6.87], [12.2, 7.09, 13.69], [11.46, 7.73, 11.15], [7.15, 3.69, 7.01], [14.23, 10.24, 3.73], [11.3, 4.64, 8.06]]}}, "density": {"method": "The volume that VASP's r²SCAN+rVV10 gave after the learned potential's quench.", "known_error": "It was about 4% under the measured density in 32 chalcogenide glasses and films.", "g_per_cm3": 5.52}, "thermal_conductivity": {"method": "Calculated by the harmonic theory of Allen and Feldman, in r²SCAN+rVV10 without spin, by our plane-wave PAW DFT code. That relaxed the cell's atoms again at its volume, to 0.003 eV/Å, and found its force constants by perturbation theory, at 420 eV and Γ. They were interpolated to 4×4×4 wavevectors. The long-ranged forces of the Born charges are left out in this cell, and the levels there are smeared by 0.05 eV. A mode's diffusivity sums its couplings to the others by the heat flux, and we gave that sum's delta function a Gaussian's standard deviation of 0.26 meV, which is four spacings of the lower half of the modes. The modes have Bose–Einstein statistics, and the structure is frozen at every temperature. Anharmonicity, the long free paths of sound waves, any electrons' heat and a film's interfaces are left out.", "known_error": "It usually reads low, and it failed its check on changes. For about 35 chalcogenide glasses and films at room temperature, it gave a median of about 0.75 of the measured value, and 0.6 to 1.15 for eight in ten. Most bulk selenides read about 0.7, as did Ge₂Sb₂Te₅, the best-measured film, while one laboratory's films and two Te-rich glasses mostly read high. It followed the changes among bulk Ge–Ga–Se glasses, but among like tellurides it did worse than assuming none. Other temperatures are unchecked, and many such glasses soften or crystallise below 600 K.", "cautions": ["Some of these results are doubtful; see the notes after them."], "at_300_k_w_per_m_k": 0.122, "along_x_y_and_z_at_300_k_w_per_m_k": [0.124, 0.128, 0.115], "by_temperature_w_per_m_k": {"100 K": 0.116, "150 K": 0.12, "200 K": 0.121, "250 K": 0.122, "300 K": 0.122, "400 K": 0.123, "500 K": 0.123, "600 K": 0.123}, "notes_on_the_results": {"cautions": ["In this cell, some interpolated modes away from Γ are imaginary, and are left out.", "Its response to a field was very uneven, or off by over 10% by the program's estimate, so it was run again without the field."]}}, "run_times": ["r²SCAN+rVV10 relaxation, perturbation theory with a field and Allen–Feldman sums in our DFT code (103 atoms): 5,791 s on 16 vCPUs (AMD EPYC).", "r²SCAN+rVV10 relaxation, perturbation theory and Allen–Feldman sums in our DFT code (103 atoms): 4,236 s on 16 vCPUs (AMD EPYC)."]}